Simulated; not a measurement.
{"formula": "CrAu7", "space_group": "Fm-3m", "property": "relaxed structure and formation energy", "method": {"name": "r²SCAN", "program": "dft", "known_error": "On magnetic metals in our tests, it missed measured formation enthalpies by 0.08 eV per atom and volumes by 2% on average. Its competing phases and elements may have used any of our builds. Put on one zero, their energies agreed within 0.13 meV per atom in nine of ten, but about one magnetic run in fifty ended in another state."}, "notes": ["A learned potential took the relaxation's first steps, and DFT finished it. No distortion of lower symmetry was looked for, except any that an order of spins or orbitals brings, so the crystal may be unstable against one.", "The values with spin–orbit coupling rest on a further run, with no atom moved and the spins started along c. All the others leave it out.", "The hull is built from a list of measured and predicted phases of these elements, in the same method. Most of those were relaxed by a learned potential and then loosely by DFT, which in a few left the potential's cell as it was.", "In our tests the cohesive energies of 22 transition metals missed by 0.4 eV per atom on average, and a compound carries its elements' errors in proportion.", "The states at the Fermi level are averaged over about 0.1 eV.", "A label such as Au1 counts that element's sites, in the structure's order.", "The formation energy is relative to antiferromagnetic bcc Cr and fcc Au.", "Our list of phases has no other structure of this formula, so none was compared.", "r²SCAN puts the magnetic metals Cr, Fe and Co too low in energy beside many of their compounds, so one that has been made can seem unstable, most of all where that element is among its competing phases. In our tests, the formation energies of CoSb, Co₂P, Zr₂Co, HfCo₂, FeGe, FeSi and Cr₃Si lay about 0.1 to 0.2 eV per atom above measured ones, but those of Pt's alloys with Cr or Fe (CrPt₃, FePt, FePt₃ and Fe₃Pt) lay about as far below.", "r²SCAN can give a metal moments that are too large, or that the real one lacks, and can choose the wrong order."], "structure": {"cell": {"a": 8.215}, "sites": [["Cr", "4a", 0, 0, 0], ["Au", "4b", 0.5, 0.5, 0.5], ["Au", "24d", 0, 0.25, 0.25]], "relaxed_in": "r²SCAN", "before_relaxation": {"source": "a calculated one from the Alexandria database", "space_group": "Fm-3m", "cell": {"a": 8.287}, "sites": [["Cr", "4a", 0, 0, 0], ["Au", "4b", 0.5, 0.5, 0.5], ["Au", "24d", 0, 0.25, 0.25]]}}, "values": {"formation_energy_eV_per_atom": -0.022, "energy_above_hull_meV_per_atom": 29, "cohesive_energy_eV_per_atom": 3.45, "band_gap_eV": 0.0, "states_at_fermi_level_per_eV_per_atom": 0.25, "unenhanced_sommerfeld_coefficient_mJ_per_K2_per_mol_of_atoms": 0.59, "density_g_per_cm3": 17.14, "volume_Å3_per_atom": 17.32, "magnetic_order": "ferromagnetic", "kind_of_order_is_decided_in_this_method": true, "net_moment_μB_per_formula_unit": 4.51, "formation_energy_with_spin_orbit_eV_per_atom": -0.028, "band_gap_with_spin_orbit_eV": 0.0, "states_at_fermi_level_with_spin_orbit_per_eV_per_atom": 0.26, "dimensions_of_bonding": 3, "is_polar": false, "nearest_neighbours_Å": {"Au–Au": 2.9, "Cr–Au": 2.9}, "neighbours": {"Cr": "12 Au at 2.90 Å [cuboctahedron]", "Au1": "12 Au at 2.90 Å [cuboctahedron]", "Au2": "2 Cr at 2.90 Å and 10 Au at 2.90 Å [cuboctahedron]"}, "lowest_mixture_of_other_formulas": [{"formula": "CrAu4", "space_group": "I4/m", "share_of_atoms": 0.625, "formation_energy_eV_per_atom": -0.08, "structure_is_from": "the Materials Project"}, {"formula": "Au", "share_of_atoms": 0.375}], "energy_above_that_mixture_meV_per_atom": 29}, "notes_on_the_results": {"notes": ["The relaxed crystal is itself among the listed phases, one from Alexandria.", "Its electrons could fill whole bands, but these overlap the next by at least 1.55 eV."]}, "run_times": {"relaxation_and_ground_state": ["The learned potential PET-OMat, first guess at the structure, which DFT may not use (8 atoms): 8 s on 4 vCPUs (Intel Xeon).", "r²SCAN single point, 7 runs (spin-polarised): from 5 s (8 atoms, 4×4×4 k-mesh) to 79 s (16 atoms, 392 k-points) on 4 vCPUs, summing to 2.6 min.", "r²SCAN single point (32 atoms, 128 k-points, spin-polarised, light settings): 3 s on one H100 GPU.", "r²SCAN relaxation, 2 runs (spin-polarised, 5 steps): 16 s (8 atoms, 7×7×7 k-mesh) and 2.4 min (16 atoms, 392 k-points) on 4 vCPUs (Intel Xeon).", "r²SCAN relaxation (16 atoms, 196 k-points, spin-polarised, 5 steps): 26 s on 16 vCPUs (AMD EPYC).", "r²SCAN single point with band energies (8 atoms, 9×9×9 k-mesh, bands at 72 k-points, spin-polarised): 16 s on 4 vCPUs (AMD EPYC 9R45).", "r²SCAN single point with density of states (8 atoms, 5×5×5 k-mesh, 10×10×10 k-mesh for the density of states, spin-polarised): 25 s on 4 vCPUs (Intel Xeon Platinum 8488C).", "r²SCAN+SOC single point with density of states (8 atoms, 5×5×5 k-mesh, 10×10×10 k-mesh for the density of states): 2.5 min on 4 vCPUs (AMD EPYC 9R45).", "Together these used 42 vCPU-minutes and 3 s of an H100."]}}